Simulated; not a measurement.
{"formula": "Ti4VCo3", "space_group": "Pmmm", "property": "relaxed structure and formation energy", "method": {"name": "r²SCAN", "program": "dft", "known_error": "On magnetic metals in our tests, it missed measured formation enthalpies by 0.08 eV per atom and volumes by 2% on average. Its competing phases and elements may have used any of our builds. Put on one zero, their energies agreed within 0.13 meV per atom in nine of ten, but about one magnetic run in fifty ended in another state."}, "notes": ["A learned potential took the relaxation's first steps, and DFT finished it. No distortion of lower symmetry was looked for, except any that an order of spins or orbitals brings, so the crystal may be unstable against one.", "The hull is built from a list of measured and predicted phases of these elements, in the same method. Most of those were relaxed by a learned potential and then loosely by DFT, which in a few left the potential's cell as it was.", "In our tests the cohesive energies of 22 transition metals missed by 0.4 eV per atom on average, and a compound carries its elements' errors in proportion.", "The states at the Fermi level are averaged over about 0.1 eV.", "A label such as Ti1 counts that element's sites, in the structure's order.", "The formation energy is relative to ω-Ti (lower in r²SCAN than its usual form), bcc V and ferromagnetic fcc Co (lower in r²SCAN than its usual form).", "Our list of phases has no other structure of this formula, so none was compared.", "r²SCAN puts the magnetic metals Cr, Fe and Co too low in energy beside many of their compounds, so one that has been made can seem unstable, most of all where that element is among its competing phases. In our tests, the formation energies of CoSb, Co₂P, Zr₂Co, HfCo₂, FeGe, FeSi and Cr₃Si lay about 0.1 to 0.2 eV per atom above measured ones, but those of Pt's alloys with Cr or Fe (CrPt₃, FePt, FePt₃ and Fe₃Pt) lay about as far below.", "r²SCAN can give a metal moments that are too large, or that the real one lacks, and can choose the wrong order."], "values": {"formation_energy_eV_per_atom": -0.277, "energy_above_hull_meV_per_atom": 32, "cohesive_energy_eV_per_atom": 4.98, "band_gap_eV": 0.0, "states_at_fermi_level_per_eV_per_atom": 0.67, "unenhanced_sommerfeld_coefficient_mJ_per_K2_per_mol_of_atoms": 1.57, "density_g_per_cm3": 6.27, "volume_Å3_per_atom": 13.88, "magnetic_order": "ferrimagnetic", "kind_of_order_is_decided_in_this_method": true, "net_moment_μB_per_formula_unit": 0.01, "dimensions_of_bonding": 3, "is_polar": false, "nearest_neighbours_Å": {"Ti–Co": 2.57, "Ti–V": 2.62}, "neighbours": {"Ti1": "4 V at 2.62 Å, 4 Co at 2.64 Å and 6 Ti (2 at 3.04 and 4 at 3.07 Å)", "Ti2": "8 Co (4 at 2.61 and 4 at 2.62 Å) and 6 Ti (4 at 2.97 and 2 at 3.04 Å)", "Ti3": "6 Co (2 at 2.57 and 4 at 2.62 Å), 2 V at 2.69 Å and 6 Ti (2 at 2.97, 2 at 3.04 and 2 at 3.07 Å)", "V": "8 Ti (4 at 2.62 and 4 at 2.69 Å), 4 Co at 3.03 Å and 2 V at 3.04 Å", "Co1": "8 Ti (4 at 2.57 and 4 at 2.62 Å) and 6 Co (4 at 3.01 and 2 at 3.04 Å)", "Co2": "8 Ti (2 at 2.61, 4 at 2.62 and 2 at 2.64 Å), 4 Co (2 at 3.01 and 2 at 3.04 Å) and 2 V at 3.03 Å"}, "lowest_mixture_of_other_formulas": [{"formula": "TiCo", "space_group": "Pm-3m", "share_of_atoms": 0.75, "formation_energy_eV_per_atom": -0.408, "structure_is_from": "the Materials Project"}, {"formula": "TiV2", "space_group": "I4/mmm", "share_of_atoms": 0.188, "formation_energy_eV_per_atom": -0.016, "structure_is_from": "Alexandria"}, {"formula": "Ti", "share_of_atoms": 0.062}], "energy_above_that_mixture_meV_per_atom": 32}, "structure": {"cell": {"a": 3.042, "b": 4.26, "c": 8.568}, "sites": [["Ti", "1a", 0, 0, 0], ["Ti", "1c", 0, 0, 0.5], ["Ti", "2r", 0, 0.5, 0.2583], ["V", "1f", 0.5, 0.5, 0], ["Co", "1h", 0.5, 0.5, 0.5], ["Co", "2s", 0.5, 0, 0.2521]], "relaxed_in": "r²SCAN", "before_relaxation": {"source": "a calculated one from the Alexandria database", "space_group": "Pmmm", "cell": {"a": 3.024, "b": 4.193, "c": 8.517}, "sites": [["Ti", "1a", 0, 0, 0], ["Ti", "1c", 0, 0, 0.5], ["Ti", "2r", 0, 0.5, 0.2561], ["V", "1f", 0.5, 0.5, 0], ["Co", "1h", 0.5, 0.5, 0.5], ["Co", "2s", 0.5, 0, 0.2603]]}}, "run_times": {"relaxation_and_ground_state": ["The learned potential PET-OMat, first guess at the structure, which DFT may not use (8 atoms): 9 s on 4 vCPUs (AMD EPYC).", "r²SCAN single point, 2 runs (8 atoms, spin-polarised): 24 s (80 k-points) and 56 s (420 k-points, light settings) on 4 vCPUs (AMD EPYC).", "r²SCAN relaxation, 3 runs (spin-polarised): from 15 s (8 atoms, 324 k-points, 5 steps) to 45 s (16 atoms, 162 k-points, 6 steps) on 16 vCPUs (AMD EPYC), summing to 76 s.", "r²SCAN single point, 9 runs (8 atoms, light settings): from 14 s (420 k-points) to 49 s (420 k-points, spin-polarised) on 4 vCPUs (AMD EPYC), summing to 3.9 min.", "r²SCAN single point, 18 runs (spin-polarised): from 15 s (16 atoms, 210 k-points, light settings) to 44 s (16 atoms, 224 k-points, light settings) on 16 vCPUs (AMD EPYC), summing to 7.4 min.", "r²SCAN single point with band energies (8 atoms, 800 k-points, bands at 345 k-points, spin-polarised): 24 s on 16 vCPUs (AMD EPYC).", "Together these used 2.8 vCPU-hours."]}}